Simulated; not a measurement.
{"formula": "LiInMo3O8", "space_group": "P3m1", "property": "point defect", "of": {"defect": "Li vacancy"}, "method": {"name": "DD-RSH-CAM supercell at one k-point, with the atoms held where r²SCAN left them after a search in PBEsol, and corrected for its size", "program": "VASP 6.6.1, with our DFT code for the band gap and the permittivities, and pydefect 0.10.1 for the correction"}, "notes": ["Charges from +1 to −1 were calculated, in a supercell of 78 atoms whose images lie 9.9 Å apart. There, at one mean-value k-point, away from Γ, VASP relaxed six defect structures with PBEsol, and then, with r²SCAN, the best at each charge that the defect held. A relaxation stops, often at its first step in the second functional, once it is predicted to gain under 4 meV more in the first or 8 meV in the second, and that gain is counted. One that runs out of steps may have up to 50 meV left. The size correction (after Kumagai and Oba) uses a static permittivity of 8.5 to 16.1 by axis.", "The remaining notes are on the crystal's structure and ground state.", "The gap in r²SCAN is typically 20 to 30% too narrow, by our tests."], "caution": "Some of these results are doubtful; see the notes after them.", "values": {"host_band_gap_eV": 3.14, "stable_charges": [0, -1], "further_charges_may_be_stable": true, "transition_levels": [{"charges": "0/-1", "above_valence_band_eV": 1.05, "below_conduction_band_eV": 2.09}]}, "structure": {"cell": {"a": 5.737, "c": 5.02}, "sites": [["Li", "1a", 0, 0, 0], ["In", "1b", "1/3", "2/3", 0.0331], ["Mo", "3d", 0.813, 0.187, 0.555], ["O", "1a", 0, 0, 0.3604], ["O", "1c", "2/3", "1/3", 0.8352], ["O", "3d", 0.1587, 0.8413, 0.7795], ["O", "3d", 0.5007, 0.4993, 0.3174]], "relaxed_in": "r²SCAN", "starting_structure": "a calculated one from the Materials Project"}, "ground_state": {"method": "r²SCAN", "program": "our DFT code", "energy_above_hull_meV_per_atom": 0, "magnetic_order": "none"}, "notes_on_the_results": {"notes": ["VASP then ran DD-RSH-CAM on two of the defect's structures and on the perfect cell, with the atoms held. Those are the states that were stable in r²SCAN or might become so, and the hybrid hasn't tested any other charge. The valence-band top is the perfect cell's highest level, moved by r²SCAN's step from its k-point to the true top, and the gap of 3.1 eV is DD-RSH-CAM's by our DFT code. DD-RSH-CAM's share of exact exchange falls from 100% at short range to 16% at long range, which is the inverse of the crystal's electronic permittivity, and is half way between at 0.3 Å. Where a band edge is made of d levels whose shell isn't full, DD-RSH-CAM's gap can be far too wide: by 1 to 3 eV in the monoxides from MnO to NiO (Liu et al., 2020, J. Phys.: Condens. Matter 32, 015502). In our tests it is 0.7 eV too wide in TiO₂, whose shell is empty, and in LiCoO₂, whose cobalt has no moment, it is 6.5 eV where HSE06 gives 4.2.", "As the Fermi level rises through the gap, the defect's charge goes from 0 to −1. (0/−1) lies 1.05 eV above the valence-band top and 2.09 eV below the conduction-band bottom. No positive state was found to be stable in the gap (but no starting structure put a second hole into the first one's distortion).", "Counting from the valence-band top, the study from r²SCAN's energies, in HSE06's gap of 2.7 eV, has (0/−1) at 0.79 eV. That puts (0/−1) 1.90 eV below HSE06's conduction-band bottom. That study's energy at a charge of 0 isn't plain r²SCAN's, whose self-interaction tends to spread a carrier. The trapped hole's energy is taken from its orbital, as calculated in the same structure without that carrier.", "At a charge of −1, its 4 nearest O (at first 1.81 to 1.93 Å away) move about 0.05 Å outwards. At a charge of 0, with one unpaired electron and 80% of the atoms' spin on two Mo, its 4 nearest O (at first 1.81 to 1.93 Å away) move about 0.05 Å outwards.", "At a charge of 0, DD-RSH-CAM leaves a force of 0.7 eV/Å, net of any in the perfect cell, on an atom, so that state might gain up to some tenths of an eV by relaxing. With self-interaction taken out, the study in r²SCAN traps a hole 0.79 eV from the valence-band top, at a charge of 0. Methods can differ by half an eV or more on such a carrier, even on one structure."], "on_the_method": {"known_error": "This sort of defect wasn't checked systematically, but donors' levels deeper than 0.1 eV were 0.4 eV from measured ones on average, and anion vacancies' 0.2 eV."}}, "run_times": {"this_property": ["Our DFT code, r²SCAN DFPT permittivity and Born charges with their ground state (13 atoms, 150 k-points, further k-points of its own for the field's response): 9 s on 16 vCPUs (Intel Xeon).", "Our DFT code, RPA@r²SCAN dielectric matrix at one q-point with its ground state (13 atoms, 9 k-points, 1,284 empty bands, 150 eV screening cutoff): 50 s on 16 vCPUs (Intel Xeon).", "Our DFT code, DD-RSH-CAM single point (13 atoms, 80 k-points): 41 s on 16 vCPUs (Intel Xeon).", "Our DFT code, DD-RSH-CAM's screened stand-in single point with band energies (13 atoms, 80 k-points, bands at 2 k-points): 89 s on 16 vCPUs (Intel Xeon).", "Our DFT code, r²SCAN single point (13 atoms, 80 k-points): 7 s on 4 vCPUs (Intel Xeon).", "Our DFT code, HSE06 single point with band energies (13 atoms, 80 k-points, bands at 2 k-points): 38 s on 16 vCPUs (Intel Xeon).", "Our DFT code, r²SCAN single point with band energies (13 atoms, 150 k-points, bands at 4 k-points): 11 s on 4 vCPUs (Intel Xeon).", "Our DFT code, r²SCAN DFPT Γ-point phonons, permittivity and Born charges with their ground state (13 atoms, 150 k-points, further k-points of its own for the field's response): 49 s on 16 vCPUs (Intel Xeon).", "pydefect, finite-size charge corrections, 13 runs: 2 to 3 s each on 4 vCPUs (AMD EPYC), summing to 32 s.", "Its runs, timed or not, include those on the perfect crystal, and the semilocal search for the defect's structures."]}}